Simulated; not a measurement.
{"title": "Ca dissolved in Nb₄N₃", "series": ["Ca in conducting nitrides, on a metal's site", "Guests in Nb₄N₃, on the Nb site"], "method": "Plane-wave PAW DFT in our DFT code, in a neutral periodic cell of the ideal crystal, of fixed size, at 0 K, with no zero-point energy or spin–orbit coupling. The learned potential PET-OMat-S 1.0 proposed starting structures, and gives none of the values. r²SCAN relaxed them with quicker settings: a 2×2×2 k-mesh, a smearing of 0.2 eV, coarser grids, larger cores for a host's late metals, and plane waves that fade out around 390 eV. r²SCAN's energies are single points at those structures, on a 6×6×6 mesh (interpolated from a coarser one) with that cutoff at 510 eV and a search for lower electronic and magnetic states, and are extrapolated from a smearing of 0.1 eV to none. PBEsol, RPBE and optB86b-vdW gave single points on the coarse mesh, with spin only where r²SCAN has moments and with those structures stretched to each one's own lattice, and take r²SCAN's correction for the mesh.", "definitions": "A solution energy is that of putting one guest atom in the crystal, and is positive where that costs energy. The guest comes from face-centred cubic Ca. A removed host atom goes to a reservoir at either of two limits. Each is where the host meets that pure element (body-centred cubic Nb; N₂ gas) or, if that comes first, where the other element's vacancies cost nothing. Each method has its own limits, which are named as in r²SCAN. These are outer bounds, which ignore antisites, the host's other compounds and any that the guest would form. A relaxation volume is by how much the defect would swell the crystal at a fixed shape (which the bulk modulus also assumes), from the cell's pressure. The strain energy is roughly what that swelling would take off the solution energy, and hasn't been taken off. A route's highest saddle includes the making of any vacancy, and so is its activation energy in equilibrium, along its easiest direction. Routes and sites that aren't listed aren't compared, and may be lower.", "known_errors": "These solution energies haven't been checked against measurements. In compounds, activation energies were on average 51% off the measured ones, and 9 of 10 were too high. That misses our mark for the values. In tests, a final mesh 1.6 times as dense moved 9 solution energies by 0.03 eV on average (0.9% of their size, and 0.06 eV at most). Cells of twice the size moved 15 solution energies by 0.05 eV on average (1.4% of their size, and 0.19 eV at most). VASP in our DFT code's place moved 9 solution energies by 0.01 eV on average (0.3% of their size, and 0.03 eV at most).", "host": {"name": "Nb₄N₃", "structure": "Nb₄N₃ type, which is rock salt with ordered vacancies on a quarter of the nitrogen sites", "space_group": "I4/mmm (139)", "r²SCAN lattice constants, Å": [4.396, 4.396, 8.615], "r²SCAN bulk modulus, GPa": 299, "supercell": "112 sites, at least 12.31 Å from their images", "formation energy, eV per atom": {"r²SCAN": -1.13, "PBEsol": -1.17, "RPBE": -0.84, "optB86b-vdW": -1.16}, "r²SCAN mean Bader charges, e": {"Nb": 1.36, "N": -1.82}, "r²SCAN chemical potentials, in eV from the pure elements'": {"Nb-rich (where N vacancies cost nothing)": {"Nb": -0.1, "N": -2.51}, "N-rich (where Nb vacancies cost nothing)": {"Nb": -1.73, "N": -0.34}}}, "sites": {"on the Nb site": {"solution energy, eV": {"against pure Nb": {"r²SCAN": 0.32, "PBEsol": 0.56, "RPBE": 0.54, "optB86b-vdW": 0.33}, "Nb-rich (where N vacancies cost nothing)": {"r²SCAN": 0.22, "PBEsol": 0.55, "RPBE": 0.47, "optB86b-vdW": 0.31}, "N-rich (where Nb vacancies cost nothing)": {"r²SCAN": -1.41, "PBEsol": -1.49, "RPBE": -0.9, "optB86b-vdW": -1.7}}, "agreement": "r²SCAN, PBEsol, RPBE and optB86b-vdW put its value against pure Nb from 0.32 to 0.56 eV, a spread of 75% of r²SCAN's value.", "in r²SCAN": {"guest's nearest atoms' distances, Å": {"N": [2.28, 2.28, 2.28, 2.28, 2.31]}, "guest's Bader charge, e": 1.29, "guest's Bader volume, Å³": 10.0, "guest's moment, μB": 0.0, "relaxation volume, Å³": 4.7, "those distances in the perfect crystal, Å": {"N": [2.2, 2.2, 2.2, 2.2, 2.23]}, "guest's distance from the site, Å": 0.02, "largest move of a host atom, Å": 0.09, "strain energy of the fixed cell, eV": 0.02, "atoms around the guest (x y z from it, Å)": "N -2.27 0.00 0.10; N 0.00 -2.27 0.10; N 2.27 0.00 0.10; N 0.00 2.27 0.10; N 0.00 0.00 2.31; Nb 0.00 2.29 -2.09; Nb 2.29 0.00 -2.09; Nb -2.29 0.00 -2.09; Nb 0.00 -2.29 -2.09; Nb -2.20 2.20 0.17; Nb 2.20 -2.20 0.17; Nb 2.20 2.20 0.17; Nb -2.20 -2.20 0.17; Nb 0.00 2.20 2.25; Nb -2.20 0.00 2.25; Nb 2.20 0.00 2.25; Nb 0.00 -2.20 2.25", "each Wyckoff site's energy over the lowest, with the quicker settings, eV": [["4c", 1.17], ["4e", 0.0]]}}}, "compared": {"Nb-rich (where N vacancies cost nothing)": {"each route's highest saddle over the guest on its lowest site, eV": {"by Nb vacancies": {"r²SCAN": 5.1, "PBEsol": 5.61, "RPBE": 4.61, "optB86b-vdW": 5.39}}}, "N-rich (where Nb vacancies cost nothing)": {"each route's highest saddle over the guest on its lowest site, or in a pair with a vacancy where that lies lower, eV": {"by Nb vacancies": {"r²SCAN": 3.55, "PBEsol": 3.58, "RPBE": 3.29, "optB86b-vdW": 3.38}}, "such a pair's depth under the lowest site, with its vacancy paid for and with no clusters, eV": {"on Nb sites": {"r²SCAN": 0.07, "PBEsol": -0.13, "RPBE": 0.05, "optB86b-vdW": 0.0}}}}, "run_times": ["r²SCAN relaxation of the perfect supercell, in our DFT code (112 atoms): 61 s on 16 vCPUs (AMD EPYC).", "r²SCAN single points at the full cutoff, on the fine mesh with a search for lower electronic states, and on the coarse mesh, in our DFT code (112 atoms): 877 s on 16 vCPUs (AMD EPYC).", "single points in PBEsol, RPBE, optB86b-vdW, in our DFT code (112 atoms): 143 s on 8 vCPUs (AMD EPYC).", "relaxations of a reference crystal or molecule in each functional, in our DFT code, 8 runs (1 to 7 atoms): 7 to 106 s each on 8 vCPUs (AMD EPYC).", "a search for single sites' forms with the learned potential PET-OMat-S 1.0, which only proposes structures (112 atoms): 65 s on 4 vCPUs (AMD EPYC).", "r²SCAN relaxations of one site, in our DFT code (112 atoms): 164 s on 8 vCPUs (AMD EPYC 9755).", "r²SCAN single points at the full cutoff, on the fine mesh with a search for lower electronic states, and on the coarse mesh, in our DFT code (112 atoms): 53 s on one H100.", "single points in PBEsol, RPBE, optB86b-vdW, in our DFT code (112 atoms): 11 s on one H100."]}